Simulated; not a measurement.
{"formula": "ThNi5", "space_group": "P6/mmm", "property": "phonon-limited electrical resistivity", "method": {"name": "An attempt at harmonic phonons and their coupling to each spin's electrons by linear response in PBEsol, without spin–orbit coupling, and then at the Boltzmann equation with the spins held as they came out, whose result our own script scales to the converged plasma energies", "program": "dft"}, "notes": ["Magnons and disorder of the spins are left out. They add to the resistivity and mix the two spins' currents, the more so the nearer the ordering temperature is, which isn't calculated here. Spin–orbit coupling, which mixes the spins, is left out too, and may matter with Th.", "These numbers are for spins that are held in order, which can itself make directions differ. If the real crystal orders only below 300 K, or not at all, then at 300 K its current isn't polarised, and any disordered moments may scatter more than the phonons do.", "It's in PBEsol since we don't run r²SCAN's linear response on magnets."], "caution": "Some of these results are doubtful; see the notes after them.", "values": {"resistivity_300K_microohm_cm": null}, "structure": {"cell": {"a": 4.905, "c": 3.951}, "sites": [["Th", "1a", 0, 0, 0], ["Ni", "2c", "1/3", "2/3", 0], ["Ni", "3g", 0.5, 0, 0.5]], "relaxed_in": "r²SCAN", "starting_structure": "a measured one from the Crystallography Open Database"}, "ground_state": {"method": "r²SCAN", "program": "dft", "energy_above_hull_meV_per_atom": 0, "magnetic_order": "ferromagnetic"}, "notes_on_the_results": {"notes": ["No value is given. Its moments change by 100% with the smearing and k-points of the linear response, so they are too fragile for it.", "The run's numbers follow all the same. They may be far off.", "The DFT code relaxed the crystal again in PBEsol, starting from the ground state's magnetic order, where its volume is 1.8% smaller. The moments within its atoms' spheres are 37% below the ground state's, and its net moment is 0.96 μB per formula unit, against the ground state's 1.35. Linear response gave its harmonic phonons and their coupling to each spin's electrons, on a mesh that stands for a supercell 12 Å wide.", "With the spins held as they came out, the Boltzmann equation gives a perfect crystal 30.4 μΩ cm from phonons at 300 K, as the inverse of its mean conductivity. It is 36.8 in the plane of a and b, and 22.5 along c. The mean free path, weighted by the current, is 3.41 nm.", "Carriers, in PBEsol: those of each spin have a plasma energy of 2.65 eV and 0.77 states per eV per atom, with λ = 0.33 and λ_tr = 0.43. λ_tr counts each collision by how much it turns the current.", "The two spins conduct alike along every direction, so the current isn't polarised.", "By Drude's formula, the resistivity is scaled from the plasma energies on the Fermi surface's mesh to the converged ones. On half as many points along each axis of that mesh, it differs by up to 8%. For any spin that carries much of the current, the full mesh's density of states is within 3% of the converged one. The phonons' own mesh wasn't refined. The phonons were calculated directly at none of the wavevectors that would double the primitive cell, so an instability there could be missed.", "The remaining notes are on the crystal's structure and ground state.", "DFT often gives a metal weak moments that the real one lacks, so this one's may not be real."], "on_the_method": {"known_error": "It leaves out magnons and disorder of the spins, and in our tests it gave 0.24 to 0.79 times the measured resistivities of seven magnets that are ordered at 300 K, and Fe's current a polarisation of 21%, against 77% measured in a film (arXiv:2412.20531). Those runs had passed the checks that this one failed."}}, "run_times": {"this_property": ["PBEsol single point, 2 runs (6 atoms, spin-polarised): 6 s (150 k-points) and 12 s (1,300 k-points) on 4 vCPUs (AMD EPYC).", "PBEsol relaxation (6 atoms, 640 k-points, spin-polarised, 5 steps): 19 s on 4 vCPUs (AMD EPYC).", "PBEsol DFPT electron–phonon coupling with its ground state and Boltzmann resistivity (6 atoms, 9×9×9 k-mesh, 3×3×3 q-mesh, 22×22×22 fine k- and q-mesh, spin-polarised): 33 min on 60 vCPUs (Intel Xeon).", "Together these used 33 vCPU-hours."]}}